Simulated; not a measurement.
{"formula": "Ca4Ti4O11", "space_group": "Pm", "property": "refractive index and optical absorption", "method": {"name": "r²SCAN+U by independent particles, moved to HSE06's gap, without excitons, local fields, phonons or spin–orbit coupling", "program": "dft", "known_error": "We have no test on magnets, and in our tests on 54 other crystals with direct gaps over 1.2 eV, it missed the refractive index measured below the gap by 3% on average."}, "notes": ["In a magnet one shift for all transitions is crude, and those within an ion's own shell, which colour many such crystals, are missing.", "The onsets share the error of HSE06's gap. We have no test on such magnets, and in our tests on 44 magnetic insulators of 3d metals HSE06 missed the measured gap by 0.7 eV on average.", "The remaining notes are on the crystal's structure and ground state.", "r²SCAN+U can choose the wrong magnetic order, or give one to a crystal that really has none."], "caution": "The crystal's structure or ground state is in some doubt; see the notes after the results.", "values": {"refractive_index_at_long_wavelengths": 2.75, "electronic_permittivity": 7.55, "refractive_index_at_589_nm": 2.0, "refractive_index_at_589_nm_by_polarisation": {"along b": 1.88, "along a": 2.06, "along c": 2.1}, "birefringence_at_long_wavelengths": 0.643, "birefringence_at_589_nm": 0.219, "abbe_number": null, "onset_of_direct_absorption_at_1_per_μm_eV": 0.99, "onset_above_band_gap_eV": 0.08, "onset_of_direct_absorption_at_10_per_μm_eV": 1.17, "direct_absorption_at_589_nm_per_μm": 11, "efficiency_of_an_ideal_solar_cell_0.5_μm_thick_by_direct_absorption_percent": 28.0}, "structure": {"cell": {"a": 5.385, "b": 7.642, "c": 5.487, "beta": 89.99}, "sites": [["Ca", "1a", 0, 0, 0], ["Ca", "1a", 0.4689, 0, 0.5007], ["Ca", "1b", 0.4921, 0.5, 0.4305], ["Ca", "1b", 0.9818, 0.5, 0.9171], ["Ti", "2c", 0.4949, 0.2442, 0.9673], ["Ti", "2c", 0.9814, 0.2514, 0.4686], ["O", "1a", 0.566, 0, 0.9176], ["O", "1a", 0.9024, 0, 0.4242], ["O", "1b", 0.0658, 0.5, 0.48], ["O", "2c", 0.1887, 0.2098, 0.7407], ["O", "2c", 0.2721, 0.2178, 0.2378], ["O", "2c", 0.6953, 0.2949, 0.6672], ["O", "2c", 0.7653, 0.3033, 0.1663]], "relaxed_in": "r²SCAN+U (U = 1.4 eV on Ti)", "starting_structure": "a calculated one from the Open Quantum Materials Database"}, "ground_state": {"method": "r²SCAN+U", "program": "dft", "energy_above_hull_meV_per_atom": 76, "magnetic_order": "antiferromagnetic"}, "notes_on_the_results": {"notes": ["Every transition is moved up by 0.37 eV, which makes the least direct gap 0.91 eV, as in HSE06. That is also its band gap.", "The transition across r²SCAN+U's least direct gap is weak: its Kane energy 2|p|²/m is 0.02 eV, as a mean over polarisations. No transition at that point up to 3.0 eV higher has a mean Kane energy of 1 eV.", "Some polarisation reaches 1 per μm at 0.94 eV, and at 1.07 eV all of them do, a spread of 0.13 eV. The first polarisation lies at 17° from a and the last at 10° from c, 84° apart.", "Up to 8 eV, the mean ε₂, smoothed, has peaks of 7.9 at 1.3 eV, 1.2 at 3.3 eV, 6.5 at 5.2 eV and 4.1 at 6.9 eV.", "Light of 589 nm lies above the direct gap, so the index there is the real part of a complex one, which we haven't tested and which can change fast with the wavelength. The mean index doesn't rise from 656 nm to 486, where it is 1.82 and 1.80, so it has no Abbe number.", "Sunlight (AM1.5G) offers 52.1 mA/cm² above the band gap of 0.91 eV, of which a film 500 nm thick on a mirror, with no reflection at its front, absorbs 48.7. With only the radiative loss of a perfect absorber with that gap, a film's efficiency would be 28.0%.", "The remaining notes are on the crystal's structure and ground state.", "Against the structure on which the magnetic orders were first compared, the lowest one's relaxation shifts atoms by up to 0.05 Å.", "Where a spin is spread over several atoms, as here, the gap in r²SCAN+U was mostly from a tenth to nearly all of HSE06's in our tests."]}, "run_times": {"this_property": ["HSE06 single point with band energies (38 atoms, 16 k-points, bands at 4 k-points, spin-polarised): 3.0 min on 16 vCPUs (AMD EPYC).", "PBEsol+U single point (38 atoms, 6 k-points, spin-polarised): 30 s on 4 vCPUs (AMD EPYC).", "HSE06 single point (38 atoms, 16 k-points, spin-polarised): 9.2 min on 16 vCPUs (AMD EPYC).", "r²SCAN+U single point with independent-particle optics, 2 runs (38 atoms, 200 k-points, spin-polarised): 7.8 min (1 k-point for the optics, 127 empty bands) and 2.1 h (183 empty bands) on 16 vCPUs (AMD EPYC).", "Together these used 39 vCPU-hours."]}}